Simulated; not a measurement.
{"formula": "CsBiVI6", "space_group": "P312", "property": "refractive index and optical absorption", "method": {"name": "r²SCAN+U+rVV10 by independent particles, moved to HSE06's gap, without excitons, local fields, phonons or spin–orbit coupling", "program": "dft", "known_error": "In our test on PbTe, whose gap spin–orbit coupling nearly closes, this method falsely made it a solar cell of 28% efficiency."}, "notes": ["In a magnet one shift for all transitions is crude, and those within an ion's own shell, which colour many such crystals, are missing. If p, d or f levels of Bi and I form a band edge, spin–orbit coupling mixes them, which can brighten a weak or forbidden transition, though not one that parity forbids.", "The onsets share the error of HSE06's gap. In our tests on 44 magnetic insulators of 3d metals, HSE06 missed the measured gap, mostly an edge of absorption, by 0.7 eV on average, and was usually too wide.", "Coordinates of k are in the reciprocal axes of the conventional cell.", "The remaining notes are on the crystal's structure and ground state.", "In our tests on five chlorides and bromides, the gap in r²SCAN with a U was up to 1.5 eV too narrow.", "With spin–orbit coupling a gap in r²SCAN+U+rVV10 is usually too narrow, so it needn't be nearer the real one than the gap without.", "r²SCAN+U+rVV10 can choose the wrong magnetic order, or give one to a crystal that really has none."], "caution": "Some of these results are doubtful; see the notes after them.", "structure": {"cell": {"a": 7.611, "c": 8.563}, "sites": [["Cs", "1a", 0, 0, 0], ["Bi", "1d", "1/3", "2/3", 0.5], ["V", "1f", "2/3", "1/3", 0.5], ["I", "6l", 0.3722, 0.021, 0.3007]], "relaxed_in": "r²SCAN+U+rVV10 (U = 1 eV on V)", "starting_structure": "a calculated one from the Alexandria database"}, "values": {"refractive_index_at_long_wavelengths": 2.1, "electronic_permittivity": 4.42, "refractive_index_at_589_nm": 2.24, "refractive_index_at_589_nm_by_polarisation": {"across c": 2.28, "along c": 2.16}, "birefringence_at_long_wavelengths": 0.081, "birefringence_at_589_nm": 0.116, "abbe_number": 10, "onset_of_direct_absorption_at_1_per_μm_eV": 3.13, "onset_above_band_gap_eV": 0.1, "onset_of_direct_absorption_at_10_per_μm_eV": 3.36, "direct_absorption_at_589_nm_per_μm": 0, "efficiency_of_an_ideal_solar_cell_0.5_μm_thick_by_direct_absorption_percent": 3.1}, "ground_state": {"method": "r²SCAN+U+rVV10", "program": "dft", "energy_above_hull_meV_per_atom": 65, "magnetic_order": "ferromagnetic", "kind_of_order_is_decided_in_this_method": false}, "notes_on_the_results": {"notes": ["Spin–orbit coupling takes much of r²SCAN+U+rVV10's gap, so this spectrum, which lacks it, may be far from the real one.", "Every transition is moved up by 0.60 eV, which makes the least direct gap 3.07 eV, as in HSE06. The band gap in HSE06 is 3.03 eV, and without a phonon or the flip of a spin nothing is absorbed between the two.", "The transition across r²SCAN+U+rVV10's least direct gap, at a point near k = (0.67, −0.33, 0.17), is weak: its Kane energy 2|p|²/m is 0.03 eV, as a mean over polarisations (0.04 across c and 0.00 along c). The first transition at that point whose mean Kane energy is 1 eV or more lies 0.86 eV higher.", "The polarisations' onsets lie close together: their spread, from where one reaches 1 per μm to where all do, is 0.01 eV.", "Up to 10 eV, the mean ε₂, smoothed by 0.1 eV, has peaks of 1.3 at 3.4 eV, 11 at 4.2 eV, 3.6 at 5.8 eV and 4.4 at 8.9 eV.", "Sunlight (AM1.5G) offers 1.7 mA/cm² above the band gap of 3.03 eV, of which a film 500 nm thick on a mirror, with no reflection at its front, absorbs 1.2. With only the radiative loss of a perfect absorber with that gap, a film's efficiency would be 3.1%.", "Spin–orbit coupling, which is left out, narrows the band gap by an estimated 0.99 eV, and may move the onsets by as much. The absorption at 589 nm could then be much stronger. The Abbe number would be lower, with the edge so near to blue light. A solar cell's efficiency could be far from this one.", "The remaining notes are on the crystal's structure and ground state.", "The magnetic order is undecided, since the lowest states are too close to rank with confidence. The spins lie 7.6 Å or more apart and hardly couple, so they would be paramagnetic at all but the lowest temperatures.", "The gap depends on the order: in r²SCAN+U+rVV10 and on the same k-points, another state, with opposed spins and no net moment, has a gap that is 0.09 eV wider."]}, "run_times": {"this_property": ["HSE06 single point with band energies (9 atoms, 3×3×3 k-mesh, bands at 6 k-points, spin-polarised): 3.4 min on 16 vCPUs (Intel Xeon).", "r²SCAN+U+rVV10 single point with independent-particle optics (9 atoms, 192 k-points, 146 bands, k·p interpolation between the k-points, spin-polarised): 2.4 min on 16 vCPUs (Intel Xeon).", "r²SCAN+U+rVV10 single point with independent-particle optics (9 atoms, 192 k-points, 1 k-point for the optics, 27 empty bands, spin-polarised): 1.9 min on 16 vCPUs (Intel Xeon).", "Together these used 2.1 vCPU-hours."]}}